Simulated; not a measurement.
{"property": "migration barrier of a dopant or an impurity", "host": "ZnTe", "host_structure": "zinc-blende", "guest": "Ge", "defect": "interstitial Ge", "charge": 0, "unpaired_electrons": 0, "choice_of_charge": "A rough first look in r²SCAN tried the charges +4, +2 and 0. This one was taken as the lowest of those over part of the gap. It needn't be the stable one at a given Fermi level.", "definition": "The highest point of the lowest path that was found on which the guest can travel without end in at least one direction, counted from the defect's lowest form (a form is a relaxed local minimum), at a fixed charge and spin. As for diffusion in equilibrium, the path needn't pass through that form, though a guest that starts there has to get out of it first. The guest may take a host atom's site while that atom stays beside it (within 3.3 Å for the lowest form, unless the path has a lower one, and about 4.7 Å on the way, or 0.3 Å more in the larger cell). It leaves out the energy to form the defect, and any trapping at others.", "method": "Plane-wave PAW DFT in our DFT code, on the host's r²SCAN lattice, with the supercell fixed and all atoms free. Forms were relaxed from many starts and joined by climbing-image elastic bands, in r²SCAN at 420 eV, in 64 sites with 2×2×2 k-points. The search then went on from its low forms and hops in 128 sites with one mean-value k-point. In all it took 96 relaxations and 79 bands in r²SCAN. r²SCAN's barrier is from single points on the deciding structures, at 520 eV with 2×2×2 k-points. HSE06's adds to each of those the change from r²SCAN to HSE06 in the 64-site cell, where both relaxed the forms and the bands. HSE06 had no search of its own. The barrier has no spin polarisation. Single points at 420 eV, with the searches' k-points, then tested the lowest form and the highest saddle against r²SCAN's triplet and, if that lay under 2.5 eV above, against a start with opposite spins. Warnings about magnetism can come from those. There is no zero-point, thermal, spin–orbit or added dispersion term.", "known_errors": "Against measured barriers of interstitials, r²SCAN missed 13 in covalent semiconductors, mostly silicon, by 0.11 eV on average (at worst 0.75 too low); 5 of H, Li and He in TiO₂, SnO₂ and In₂O₃ by 0.42 eV on average (at worst 1.15 too low); and 10 loosely measured ones, most in nitrides, by 0.43 eV on average (at worst 1.15 too low). HSE06 did about as well. None was of a halogen or in HfO₂, ZrO₂ or Al₂O₃, and a measured barrier can include trapping or be along a harder direction. The search can miss a lower form or path. A second one, with other random starts and twice the effort, moved 3 of 97 barriers by over 0.1 eV. VASP, on the same structures, came within 0.02 eV of 18 r²SCAN barriers of closed-shell defects in hosts with a gap, on average, and 0.11 at worst.", "doubts": ["Some of these results are doubtful; see the notes after them."], "migration_barrier_eV": {"r2SCAN": 0.45, "HSE06": 0.46}, "r2SCAN_barrier_is_for_travel": "in all three dimensions", "directions": {"about": "These are r²SCAN's as relaxed, and those by extent count from form A. Directions and planes are in the conventional cell, and stand for their equivalents, which together may span more dimensions than one path does. All but the lowest had a lighter search, and so are upper bounds.", "r2SCAN_barriers_by_extent_of_travel_eV": {"in all three dimensions": 0.4}}, "path": {"about": "Structures and energies here are r²SCAN's as relaxed, before the final single points, and energies count from form A. A letter stands for all of a form's copies by symmetry, and a hop may be taken either way. Up to five of the lowest forms are listed, with those on the path. Other atoms than those named may lie well off their sites.", "forms": {"A": {"r2SCAN_energy_eV": 0.0, "is": "Ge between the sites. Nearest to the guest are 1 Zn at 2.30 Å and 2 Te at 2.74 to 2.79 Å."}, "B": {"r2SCAN_energy_eV": 0.0, "is": "Ge between the sites. Nearest to the guest are 1 Zn at 2.28 Å."}, "C": {"r2SCAN_energy_eV": 0.14, "is": "Ge between the sites. Nearest to the guest are 2 Zn at 2.35 to 2.41 Å and 1 Te at 2.52 Å."}, "D": {"r2SCAN_energy_eV": 0.2, "is": "Ge 0.5 Å from a site of Zn, with a displaced Zn atom 2.4 Å from it. Nearest to the guest are 1 Zn at 2.44 Å and 3 Te at 2.86 to 2.87 Å."}, "E": {"r2SCAN_energy_eV": 0.37, "is": "Ge between the sites. Nearest to the guest are 1 Zn at 2.34 Å and 2 Te at 2.76 to 2.77 Å."}}, "hops": [{"hop": 1, "between": ["A", "B"], "largest_moves": "Ge by 2.5 Å and Zn by 1.6 Å", "r2SCAN_energies_along_it_eV": [0.0, 0.01, 0.01, 0.24, 0.37, 0.38, 0.38, 0.4, 0.1, 0.02, 0.0], "is_the_highest": true}, {"hop": 2, "between": ["C", "A"], "largest_moves": "Te by 1.4 Å and Ge by 1.2 Å", "r2SCAN_energies_along_it_eV": [0.14, 0.31, 0.17, 0.16, 0.13, 0.03, 0.0]}, {"hop": 3, "between": ["A", "C"], "largest_moves": "Ge by 1.4 Å and Te by 1.1 Å", "r2SCAN_energies_along_it_eV": [0.05, 0.06, 0.12, 0.18, 0.14]}], "a_sequence_of_hops_that_repeats": [1, 1, 2, 3], "at_the_highest_saddle": "Nearest to the guest are 1 Zn at 2.34 Å and 2 Te at 2.73 Å.", "in_HSE06": "Its value is from another path than this one, which comes close in r²SCAN."}, "r2SCAN_as_relaxed_by_sites_in_the_supercell_eV": {"64": 0.46, "128": 0.4, "64, for the larger cell's form and saddle": 0.46}, "structures": {"about": "The cells are the host's r²SCAN ones. The atoms are those within 4.5 Å of the guest, in Å from it, as r²SCAN relaxed them. The saddle needn't lie beside the lowest form.", "space_group": "F-43m (216)", "conventional_cell_ang": [[6.114, 0.0, 0.0], [0.0, 6.114, 0.0], [0.0, 0.0, 6.114]], "supercell_ang": [[0.0, 12.227, 12.227], [12.227, 0.0, 12.227], [12.227, 12.227, 0.0]], "lowest_form": ["Ge 0.00 0.00 0.00", "Zn 0.93 -0.82 1.94", "Te -0.73 -2.50 -0.84", "Te 2.58 0.85 -0.65", "Zn -1.92 2.15 1.01", "Zn -2.19 -0.74 -2.17", "Zn 0.98 2.36 -2.11", "Te -0.70 1.02 3.08", "Te -3.62 0.75 -0.50", "Te -0.58 0.80 -3.61", "Te -0.53 3.83 -0.49", "Zn -2.08 -3.80 1.03"], "highest_saddle": ["Ge 0.00 0.00 0.00", "Zn 2.34 0.08 -0.08", "Te 0.17 -1.41 -2.33", "Te 0.18 2.33 1.41", "Zn -1.22 -2.74 -0.45", "Zn -1.22 0.45 2.74", "Te -2.71 -1.21 1.21", "Te -2.66 1.88 -1.88", "Zn -1.27 0.38 -3.57", "Zn -1.27 3.57 -0.38", "Zn -4.18 0.35 -0.34", "Te 3.43 1.80 -1.80", "Te 3.81 -1.38 1.38", "Zn 1.94 -2.70 2.70", "Te 0.40 -4.16 1.11", "Te 0.40 -1.11 4.16"]}, "notes_on_the_results": {"doubts": ["The lowest form's or the saddle's largest moves, in the smaller cell and then in HSE06, add up to over 0.8 Å, so HSE06's value is less sure."]}, "warnings_in_any_run_including_those_set_aside": {"cutoff_below_recommended": "The cutoff of 420 eV is below the recommended 500 eV.", "barrier_in_doubt": "The path is highest at an end point, so it has no barrier, to the accuracy of force_tolerance.", "neb_end_point": "The last end point is at least 0.009 eV higher than another geometry on the same side of the energy maximum, so the barrier from this end point is underestimated.", "lost_moment": "An atom or the cell lost its initial magnetic moment."}, "run_times": ["a first look at one charge, with several r²SCAN relaxations side by side, in our DFT code (65 atoms): 1,068 s on 16 vCPUs (AMD EPYC).", "a stretch of the search, which is many r²SCAN relaxations and elastic bands, in our DFT code, 11 runs (65 to 129 atoms): 930 to 7,035 s each on 16 vCPUs (AMD EPYC).", "r²SCAN single point, in our DFT code, 2 runs (65 atoms): 101 to 112 s each on 16 vCPUs (AMD EPYC).", "r²SCAN single point, at the higher cutoff and on the finer mesh, in our DFT code, 6 runs (129 atoms): 209 to 259 s each on 16 vCPUs (AMD EPYC).", "relaxations in r²SCAN and then in HSE06, in our DFT code, 2 runs (65 atoms): 429 to 432 s each on 16 vCPUs (AMD EPYC).", "elastic bands in r²SCAN and then in HSE06, with their ends' relaxations, in our DFT code, 4 runs (65 atoms): 1,214 to 2,323 s each on 32 vCPUs (AMD EPYC).", "HSE06 single point, in our DFT code (65 atoms): 333 s on 16 vCPUs (AMD EPYC).", "r²SCAN single points that test a closed shell against spin-polarised states, in our DFT code (129 atoms): 467 s on 16 vCPUs (AMD EPYC).", "r²SCAN and HSE06 single points that test a closed shell against spin-polarised states, in our DFT code, 2 runs (65 atoms): 2,569 to 2,674 s each on 16 vCPUs (AMD EPYC)."]}